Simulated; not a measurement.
{"step": "N(CH3)2* + H2O* → HN(CH3)2* + OH*", "face": "Mo(111)", "about": "Part of a network of reactions for the thermal atomic layer deposition of Mo on itself. The slab was cut from the crystal at rev-vdW-DF2's lattice (a = 3.149 Å), and is 9.7 Å thick, with its lowest 50% of atoms held. In rev-vdW-DF2 its surface energy is 8% above that of the lowest face that was tried, (110). In rev-vdW-DF2's tests of this slab with Cl, CO and an adatom, a finer k-mesh than the energies' moved an energy of adsorption by up to 0.03 eV (1.5%), a wider cell (where the site was the same) by 0.010 eV (0.6%), and more held layers by 0.06 eV (3.7%), where the percentages are of those energies' mean size.", "method": "Plane-wave PAW DFT in our DFT code. rev-vdW-DF2 made the structures and vibrations, from starts that learned potentials proposed, and r²SCAN+rVV10, optB88-vdW and RPBE are single points on those structures. optB88-vdW is close kin to rev-vdW-DF2, so their agreement shows little, and RPBE has no dispersion, so it binds large fragments too weakly. A star marks what is adsorbed. Each fragment is alone in its cell on a clean face, where a film that grows is crowded and rough. Energies are electronic, with no zero-point energy unless they say so. The slab is Mo84, with its lowest 42 atoms held, in a cell of 1.20 nm² by 27.5 Å, with a dipole correction. Its k-mesh is 2×2 shifted for structures and 3×3 shifted for energies, which are extrapolated from a Gaussian smearing of 0.2 eV. Each energy had a search for lower electronic states. rev-vdW-DF2's also tested for a magnet, and the other methods have spin only where it found one. Wavenumbers are with the slab held still, so by the reduced mass the stretch of a bond to one of its atoms is too low, by up to about half where that atom is much the lighter. Reactants and products are each at their lowest found, and apart, from runs that aren't among those timed here. Atoms count as bonded within 1.22 times the sum of their covalent radii plus 0.1 Å, and hollows of different stacking aren't told apart.", "search": "The learned potential PET-MAD began 18 scans and 40 guesses with the bonds half made, and refined the lowest, which it also tried at 24 other places. Another learned potential climbed from 32 copies of the lowest tops. DFT tried 3 of the lowest paths, and a lower one may exist. Moves between sites and conformers are taken to be faster than the step. One calculator jumped between all these structures, which is the likely cause of any warning on its trajectory's energy.", "known_errors": ["Against 15 barriers of small molecules on Ru, Rh, Ir and NiAl, derived from measurements (three are those of functionals that match molecular beams, one of them RPBE), the mean absolute error was 0.41 eV (46% of the mean size) in rev-vdW-DF2, 0.50 (55%) in r²SCAN+rVV10, 0.35 (39%) in optB88-vdW and 0.16 (18%) in RPBE. On average rev-vdW-DF2 put the 7 from the gas 0.56 eV (77%) too low, the 5 splittings on the surface 0.29 eV (31%) too low and the 3 recombinations 0.28 eV (22%) too high. In rev-vdW-DF2, 29 differences between them of over 0.2 eV (0.87 on average) were 58% off, and 86% had the right sign. So rev-vdW-DF2 missed our pass mark (0.2 eV and 25%, with differences under 50% off and 85% right in sign). RPBE met it. Trends between faces are barely tested. No measured case had a halogen, a precursor or a large ligand, or was on Mo or a silicide.", "A random 162 steps were searched again on PET-MAD alone, about three times as hard and from another seed. In rev-vdW-DF2 its top was over 0.1 eV lower (about 14% of a typical barrier) in 24, and that much higher in 11. Only 10 of the lower ones were converged saddles that lead to the products, and those were at most 0.5 eV lower.", "As a test of the program alone, VASP made r²SCAN+rVV10 single points on the same structures for 1099 steps of smaller fragments without spin. Its barriers differed from our DFT code's by a mean 0.004 eV (0.6% of their mean size), and by at most 0.03."], "outcome": "The top is a saddle that was converged on DFT's forces, with a negative curvature along its mode. DFT relaxations from its two sides gave the structures before and after it. Those could stop at 0.05 eV/Å, so either may be a shelf and no true minimum.", "top_above_the_reactants_eV": {"rev-vdW-DF2": 0.3, "r²SCAN+rVV10": 0.3, "optB88-vdW": 0.28, "RPBE": 0.34, "range": "0.06 eV, 20% of their mean size (0.02 eV without RPBE)"}, "reaction_energy_eV": {"rev-vdW-DF2": -0.45, "r²SCAN+rVV10": -0.44, "optB88-vdW": -0.52, "RPBE": -0.68, "range": "0.24 eV, 46% of their mean size (0.08 eV without RPBE)", "signs": "agree"}, "rates": {"about": "By transition-state theory, at kT/h over the highest in free energy of the top and the two sides, with no tunnelling, diffusion or count of equivalent paths. Where two fragments meet, a constant is per site, and is to be multiplied by both coverages. The adsorbate's atoms vibrate harmonically on a rigid slab, with imaginary modes and those under 50 cm⁻¹ raised to that, which understates the entropy of what is loosely bound.", "°C": [200, 300, 400], "forward": {"rev-vdW-DF2_zero_point_change_to_the_top_eV": -0.07, "rev-vdW-DF2_prefactor_over_the_top_at_300_°C_per_s": "6.9e+11", "log10_rate_constant_per_s": {"rev-vdW-DF2": [9.4, 9.8, 10.1], "r²SCAN+rVV10": [9.4, 9.8, 10.1], "optB88-vdW": [9.6, 9.9, 10.2], "RPBE": [8.9, 9.4, 9.8], "range": [0.7, 0.5, 0.4], "range_without_RPBE": [0.2, 0.1, 0.1]}}, "backward": {"rev-vdW-DF2_zero_point_change_to_the_top_eV": -0.17, "rev-vdW-DF2_prefactor_over_the_top_at_300_°C_per_s": "8.8e+11", "log10_rate_constant_per_s": {"rev-vdW-DF2": [5.8, 6.9, 7.6], "r²SCAN+rVV10": [5.9, 7.0, 7.7], "optB88-vdW": [5.1, 6.3, 7.2], "RPBE": [2.8, 4.4, 5.6], "range": [3.1, 2.6, 2.1], "range_without_RPBE": [0.8, 0.7, 0.5]}}}, "in_rev-vdW-DF2": {"apart": {"N(CH3)2*": "N to 2 Mo", "H2O*": "O to 1 Mo", "HN(CH3)2*": "N to 1 Mo", "OH*": "O to 2 Mo"}, "along_the_path": {"before": {"eV_against_the_top_on_the_structures_mesh": -0.25, "parting_O10–H12_Å": 1.0, "forming_N5–H12_Å": 3.48, "bonded": "N to 2 Mo; O to 1 Mo"}, "top": {"eV_against_the_top_on_the_structures_mesh": 0.0, "parting_O10–H12_Å": 1.14, "forming_N5–H12_Å": 1.41, "bonded": "N to 2 Mo; C to 1 Mo; O to 1 Mo"}, "after": {"eV_against_the_top_on_the_structures_mesh": -0.71, "parting_O10–H12_Å": 2.02, "forming_N5–H12_Å": 1.04, "bonded": "N to 1 Mo; O to 1 Mo"}}, "at_the_top": {"bonds_to_the_slab_Å": {"N5–Mo(s)": [2.25, 2.5], "C6–Mo(s)": [2.66], "O10–Mo(s)": [2.16]}, "own_bonds_Å": {"C1–N5": 1.48, "N5–C6": 1.48, "O10–H12": 1.14}, "bader_charge_e": -0.63, "bader_charges_e": {"C1": 0.3, "N5": -1.11, "C6": 0.25, "O10": -1.18}, "work_function_eV": {"clean": 4.27, "with_it": 3.75}, "d_band_centre_of_the_bonded_atoms_when_clean_eV": -0.13, "largest_move_of_a_slab_atom_Å": 0.13, "wavenumbers_cm-1": "479i 81 92 106 119 173 178 221 234 267 409 452 513 711 820 892 1001 1066 1090 1094 1162 1294 1371 1389 1390 1408 1426 1451 1604 2664 2847 2911 2918 2940 2996 3599", "structure_Å": "C1 0.00 0.00 2.47; H2 -1.06 -0.26 2.63; H3 0.45 -0.86 1.93; H4 0.50 0.11 3.46; N5 0.15 1.24 1.68; C6 -0.48 2.36 2.39; H7 -0.04 3.32 2.08; H8 -1.59 2.44 2.19; H9 -0.39 2.24 3.49; O10 2.48 2.18 2.05; H11 3.15 1.48 2.18; H12 1.48 1.66 1.87; Mo(s) 1.08 1.04 -0.64; Mo(s) -1.41 1.46 0.07; Mo(s) 2.85 3.01 0.10"}}, "run_times": ["a search for a fragment's poses with the learned potential PET-MAD (93 atoms): 336 s on 16 vCPUs (Intel Xeon).", "a search for a step's saddles with the learned potential PET-MAD (96 atoms): 2,017 s on 16 vCPUs (AMD EPYC).", "rev-vdW-DF2 search for a saddle and its ends in our DFT code, with the learned potential PET-MAD choosing the steps, 2 runs (96 atoms): 729 to 1,177 s each on 16 vCPUs (AMD EPYC, Intel Xeon).", "rev-vdW-DF2 relaxation of a slab in our DFT code (84 atoms): 71 s on 16 vCPUs (Intel Xeon).", "rev-vdW-DF2 single point on a slab in our DFT code, with a search for lower electronic states, 3 runs (84 to 96 atoms): 73 to 595 s each on 16 vCPUs (AMD EPYC, Intel Xeon).", "r²SCAN+rVV10 single point on a slab in our DFT code, with a search for lower electronic states, 2 runs (84 to 96 atoms): 220 to 452 s each on 16 vCPUs (AMD EPYC, Intel Xeon).", "optB88-vdW single point on a slab in our DFT code, with a search for lower electronic states, 2 runs (84 to 96 atoms): 70 to 341 s each on 16 vCPUs (AMD EPYC, Intel Xeon).", "RPBE single point on a slab in our DFT code, with a search for lower electronic states, 2 runs (84 to 96 atoms): 80 to 101 s each on 16 vCPUs (AMD EPYC).", "searches for saddles and their ends with a learned potential, and not DFT (96 atoms): 37 s on one shared H100.", "rev-vdW-DF2 force constants of an adsorbate by finite differences in our DFT code, 2 runs (96 atoms): 817 to 1,779 s each on 16 vCPUs (AMD EPYC, Intel Xeon)."]}